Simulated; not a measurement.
{"fragment": "SiI3OCH3", "formula": "SiCH3OI3", "face": "ZrSi₂(021)", "about": "Part of a network of reactions for the thermal atomic layer deposition of ZrSi2 on itself. The slab was cut from the crystal at rev-vdW-DF2's lattice (a = 3.698, b = 14.789, c = 3.674 Å), and is 8.9 Å thick, with its lowest 56% of atoms held and Si outermost. In rev-vdW-DF2 it had the lowest surface energy, by only 2.8%, of 36 endings of 9 low-index faces that aren't polar, each in its smallest cell, at chemical potentials midway between those of the film's equilibria with its two neighbouring solids. In rev-vdW-DF2's tests of this slab with Cl, CO and an adatom, a finer k-mesh than the energies' moved an energy of adsorption by up to 0.02 eV (1.3%), a wider cell (where the site was the same) by 0.03 eV (2.3%), and more held layers by 0.10 eV (7.1%), where the percentages are of those energies' mean size. By rev-vdW-DF2's static energies this ending would take up more Si even at the film's Si-poor limit, so a lone fragment here binds to a face that would probably be partly covered.", "method": "Plane-wave PAW DFT. rev-vdW-DF2 made the structures and vibrations, from starts that learned potentials proposed, and r²SCAN+rVV10, optB88-vdW and RPBE are single points on those structures. optB88-vdW is close kin to rev-vdW-DF2, so their agreement shows little, and RPBE has no dispersion, so it binds large fragments too weakly. A star marks what is adsorbed. Each fragment is alone in its cell on a clean face, where a film that grows is crowded and rough. Energies are electronic, with no zero-point energy unless they say so. The slab is Zr18Si36, with its lowest 30 atoms held, in a cell of 0.92 nm² by 27.5 Å, with a dipole correction. Its k-mesh is 2×2 shifted for structures and 3×3 for energies, which are extrapolated from a Gaussian smearing of 0.2 eV. Each energy had a search for lower electronic states. rev-vdW-DF2's also tested for a magnet, and the other methods have spin only where it found one. Free molecules and solids were relaxed in rev-vdW-DF2 too, in cells and meshes of their own, and each method has one cutoff for them and the slab. Atoms count as bonded within 1.22 times the sum of their covalent radii plus 0.1 Å, and hollows of different stacking aren't told apart. Wavenumbers are with the slab held still, so by the reduced mass the stretch of a bond to one of its atoms is too low, by up to about half where that atom is much the lighter.", "search": "The learned potential PET-MAD relaxed 112 starts, which were made by bringing the free molecule down onto the face, so a form that lies behind a barrier isn't among them. It then tried 96 changes to the lowest. Another learned potential relaxed 144 more starts. DFT relaxed 5 of the proposed structures.", "known_errors": ["Against 9 binding energies of H, O and small molecules on Ru, Rh and Ir, derived from measurements, the mean absolute error was 0.33 eV (29% of the mean size) in rev-vdW-DF2, 0.49 (43%) in r²SCAN+rVV10, 0.33 (29%) in optB88-vdW and 0.29 (25%) in RPBE. In rev-vdW-DF2, all of them were too strong. RPBE's error is mostly that of NH₃ and two alkanes, which it binds too weakly or not at all. In rev-vdW-DF2, 7 differences between them of over 0.2 eV (0.61 on average) were 25% off, and 100% had the right sign. So rev-vdW-DF2 missed our pass mark (0.2 eV and 25%, with differences under 50% off and 85% right in sign). Trends between faces are barely tested. No measured case had a halogen, a precursor or a large ligand, or was on Mo or a compound.", "A random 75 early fragments were searched again, about three times as hard and from another seed. In rev-vdW-DF2 that found a state over 0.1 eV lower (3% of a mean formation energy) in 6 of them, by at most 0.8 eV. The larger ones among them had had about 50 to 65 starts on PET-MAD, where later ones have 112."], "adsorption_energy_eV": {"reaction": "SiI3OCH3(g) → SiI3OCH3*", "rev-vdW-DF2": -0.87, "r²SCAN+rVV10": -0.81, "optB88-vdW": -0.97, "RPBE": 0.24, "range": "1.21 eV, 167% of their mean size (0.16 eV without RPBE)", "signs": "differ, but only by RPBE's"}, "formation_energy_eV": {"reaction": "CH4(g) + H2O(g) + SiH4(g) + 3 HI(g) → SiI3OCH3* + 5 H2(g)", "rev-vdW-DF2": -2.63, "r²SCAN+rVV10": -2.6, "optB88-vdW": -2.86, "RPBE": -0.92, "range": "1.94 eV, 86% of their mean size (0.26 eV without RPBE)", "signs": "agree"}, "desorption": {"about": "Whole, by detailed balance with an ideal gas, assuming that every collision sticks with no barrier, on 15 sites a nm². It may react sooner. The adsorbate's atoms vibrate harmonically on a rigid slab, with imaginary modes and those under 50 cm⁻¹ raised to that, which understates the entropy of what is loosely bound.", "°C": [200, 300, 400], "rev-vdW-DF2_zero_point_change_on_adsorbing_eV": 0.01, "free_energy_of_adsorption_at_10_Pa_eV": {"rev-vdW-DF2": [0.54, 0.83, 1.1], "r²SCAN+rVV10": [0.6, 0.88, 1.16], "optB88-vdW": [0.44, 0.72, 1.0]}, "log10_rate_constant_per_s": {"rev-vdW-DF2": [9.4, 10.8, 11.8], "r²SCAN+rVV10": [10.0, 11.3, 12.2], "optB88-vdW": [8.3, 9.9, 11.0], "range": [1.7, 1.4, 1.2]}, "unbound_at_this_structure_or_too_weakly_bound_for_a_rate_in": ["RPBE"]}, "in_rev-vdW-DF2": {"bonded": "I to 1 Zr", "bonds_to_the_slab_Å": {"I7–Zr(s)": [3.08]}, "own_bonds_Å": {"C1–H2": 1.1, "C1–H3": 1.1, "C1–H4": 1.1, "C1–O5": 1.44, "O5–Si6": 1.64, "Si6–I7": 2.59, "Si6–I8": 2.47, "Si6–I9": 2.48}, "bader_charge_e": -0.14, "bader_charges_e": {"C1": 0.47, "H2": 0.04, "H3": 0.03, "H4": 0.02, "O5": -1.35, "Si6": 1.85, "I7": -0.33, "I8": -0.42, "I9": -0.44}, "work_function_eV": {"clean": 4.95, "with_it": 4.58}, "d_band_centre_of_the_bonded_atoms_when_clean_eV": 1.31, "largest_move_of_a_slab_atom_Å": 0.16, "wavenumbers_cm-1": "9 11 19 34 38 39 62 79 91 93 113 118 174 202 252 362 411 736 1039 1132 1151 1422 1436 1439 2912 2987 3030", "poses_and_their_eV_above_it_on_the_structures_mesh": [["I to 1 Zr", 0.0], ["I to 1 Zr (×2)", 0.02]], "structure_Å": "C1 0.00 0.00 3.27; H2 0.03 1.07 3.05; H3 0.39 -0.18 4.28; H4 0.62 -0.54 2.53; O5 -1.37 -0.41 3.17; Si6 -1.94 -1.91 3.51; I7 -0.67 -3.59 1.99; I8 -4.36 -1.76 3.03; I9 -1.49 -2.51 5.86; Zr(s) -1.41 -3.16 -0.97"}, "run_times": ["a search for a fragment's poses with the learned potential PET-MAD (63 atoms): 577 s on 16 vCPUs (Intel Xeon).", "relaxations with a learned potential, and not DFT (63 atoms): 26 s on one shared H100.", "rev-vdW-DF2 relaxation of a slab, 6 runs (54 to 63 atoms): 18 to 248 s each on 16 vCPUs (AMD EPYC, Intel Xeon).", "rev-vdW-DF2 single point on a slab, with a search for lower electronic states, 4 runs (54 to 63 atoms): 10 to 330 s each on 16 vCPUs (AMD EPYC, Intel Xeon).", "r²SCAN+rVV10 single point on a slab, with a search for lower electronic states, 2 runs (54 to 63 atoms): 138 to 227 s each on 16 vCPUs (Intel Xeon).", "optB88-vdW single point on a slab, with a search for lower electronic states, 2 runs (54 to 63 atoms): 60 to 75 s each on 16 vCPUs (Intel Xeon).", "RPBE single point on a slab, with a search for lower electronic states, 2 runs (54 to 63 atoms): 34 to 42 s each on 16 vCPUs (AMD EPYC, Intel Xeon).", "rev-vdW-DF2 force constants of an adsorbate by finite differences in the DFT code, 2 runs (63 atoms): 149 to 612 s each on 16 vCPUs (AMD EPYC, Intel Xeon)."]}